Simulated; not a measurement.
{"title": "Zn dissolved in Al₃Sc", "series": ["Guests in Al₃Sc, on the Al site", "Guests in Al₃Sc, on the Sc site", "Zn in intermetallic compounds, on a host atom's site"], "method": "Plane-wave PAW DFT in our DFT code, in a neutral periodic cell of the ideal crystal, of fixed size, at 0 K, with no zero-point energy or spin–orbit coupling. The learned potential PET-OMat-S 1.0 proposed starting structures, and gives none of the values. r²SCAN relaxed them with quicker settings: a 2×2×2 k-mesh, a smearing of 0.2 eV, coarser grids, larger cores for a host's late metals, and plane waves that fade out around 390 eV. r²SCAN's energies are single points at those structures, on a 6×6×6 mesh (interpolated from a coarser one) with that cutoff at 390 eV and a search for lower electronic and magnetic states, and are extrapolated from a smearing of 0.1 eV to none. PBEsol, RPBE and optB86b-vdW gave single points on the coarse mesh, with spin only where r²SCAN has moments and with those structures stretched to each one's own lattice, and take r²SCAN's correction for the mesh.", "definitions": "A solution energy is that of putting one guest atom in the crystal, and is positive where that costs energy. The guest comes from hexagonal close-packed Zn. A removed host atom goes to a reservoir at either of two limits. Each is where the host meets that pure element (face-centred cubic Al; hexagonal close-packed Sc) or, if that comes first, where the other element's vacancies cost nothing. Each method has its own limits, which are named as in r²SCAN. These are outer bounds, which ignore antisites, the host's other compounds and any that the guest would form. A relaxation volume is by how much the defect would swell a free crystal, from the cell's pressure. The strain energy is roughly what that swelling would take off the solution energy, and hasn't been taken off. A route's highest saddle includes the making of any vacancy, and so is its activation energy in equilibrium, along its easiest direction. Routes and sites that aren't listed aren't compared, and may be lower.", "known_errors": "These solution energies haven't been checked against measurements. In compounds, activation energies were on average 51% off the measured ones, and 9 of 10 were too high. That misses our mark for the values. In tests, a final mesh 1.6 times as dense moved 9 solution energies by 0.03 eV on average (0.9% of their size, and 0.06 eV at most). Cells of twice the size moved 15 solution energies by 0.05 eV on average (1.4% of their size, and 0.19 eV at most). VASP in our DFT code's place moved 9 solution energies by 0.01 eV on average (0.3% of their size, and 0.03 eV at most).", "host": {"name": "Al₃Sc", "structure": "Cu₃Au type", "space_group": "Pm-3m (221)", "r²SCAN lattice constants, Å": [4.087, 4.087, 4.087], "r²SCAN bulk modulus, GPa": 94, "supercell": "108 sites, at least 12.26 Å from their images", "formation energy, eV per atom": {"r²SCAN": -0.49, "PBEsol": -0.47, "RPBE": -0.44, "optB86b-vdW": -0.48}, "r²SCAN mean Bader charges, e": {"Al": -0.42, "Sc": 1.25}, "r²SCAN chemical potentials, in eV from the pure elements'": {"Al-rich": {"Al": 0.0, "Sc": -1.97}, "Sc-rich": {"Al": -0.66, "Sc": 0.0}}}, "sites": {"on the Al site": {"solution energy, eV": {"against pure Al": {"r²SCAN": 0.04, "PBEsol": 0.03, "RPBE": 0.03, "optB86b-vdW": 0.03}, "Al-rich": {"r²SCAN": 0.04, "PBEsol": 0.03, "RPBE": 0.03, "optB86b-vdW": 0.03}, "Sc-rich": {"r²SCAN": -0.62, "PBEsol": -0.6, "RPBE": -0.55, "optB86b-vdW": -0.61}}, "agreement": "r²SCAN, PBEsol, RPBE and optB86b-vdW put its value against pure Al from 0.03 to 0.04 eV.", "in r²SCAN": {"guest's nearest atoms' distances, Å": {"Al": [2.87, 2.87, 2.87, 2.87, 2.87, 2.87, 2.87, 2.87], "Sc": [2.9, 2.9, 2.9, 2.9]}, "guest's Bader charge, e": -0.77, "guest's Bader volume, Å³": 19.1, "guest's moment, μB": 0.0, "relaxation volume, Å³": -1.1, "those distances in the perfect crystal, Å": {"Al": [2.89, 2.89, 2.89, 2.89, 2.89, 2.89, 2.89, 2.89], "Sc": [2.89, 2.89, 2.89, 2.89]}, "guest's distance from the site, Å": 0.0, "largest move of a host atom, Å": 0.02, "strain energy of the fixed cell, eV": 0.0, "atoms around the guest (x y z from it, Å)": "Al -2.03 0.00 2.03; Al 0.00 2.03 2.03; Al -2.03 0.00 -2.03; Al 2.03 0.00 2.03; Al 0.00 -2.03 2.03; Al 0.00 2.03 -2.03; Al 2.03 0.00 -2.03; Al 0.00 -2.03 -2.03; Sc -2.05 -2.05 0.00; Sc -2.05 2.05 0.00; Sc 2.05 -2.05 0.00; Sc 2.05 2.05 0.00"}}, "on the Sc site": {"solution energy, eV": {"against pure Sc": {"r²SCAN": 2.92, "PBEsol": 2.75, "RPBE": 2.5, "optB86b-vdW": 2.73}, "Al-rich": {"r²SCAN": 0.95, "PBEsol": 0.85, "RPBE": 0.75, "optB86b-vdW": 0.81}, "Sc-rich": {"r²SCAN": 2.92, "PBEsol": 2.75, "RPBE": 2.5, "optB86b-vdW": 2.73}}, "agreement": "r²SCAN, PBEsol, RPBE and optB86b-vdW put its value against pure Sc from 2.50 to 2.92 eV, a spread of 14% of r²SCAN's value.", "in r²SCAN": {"guest's nearest atoms' distances, Å": {"Al": [2.83, 2.83, 2.83, 2.83, 2.83, 2.83, 2.83, 2.83, 2.83, 2.83, 2.83, 2.83]}, "guest's Bader charge, e": -0.4, "guest's Bader volume, Å³": 16.6, "guest's moment, μB": 0.0, "relaxation volume, Å³": -1.1, "those distances in the perfect crystal, Å": {"Al": [2.89, 2.89, 2.89, 2.89, 2.89, 2.89, 2.89, 2.89, 2.89, 2.89, 2.89, 2.89]}, "guest's distance from the site, Å": 0.01, "largest move of a host atom, Å": 0.06, "strain energy of the fixed cell, eV": 0.0, "atoms around the guest (x y z from it, Å)": "Al 0.00 -2.00 2.00; Al -2.00 -2.00 0.00; Al -2.00 0.00 2.00; Al 2.00 -2.00 0.00; Al 2.00 0.00 2.00; Al 0.00 2.00 2.00; Al 0.00 -2.00 -2.00; Al -2.00 0.00 -2.00; Al -2.00 2.00 0.00; Al 2.00 0.00 -2.00; Al 2.00 2.00 0.00; Al 0.00 2.00 -2.00"}}}, "compared": {"Al-rich": {"lowest of these sites": {"r²SCAN": "Al site", "PBEsol": "Al site", "RPBE": "Al site", "optB86b-vdW": "Al site"}, "each route's highest saddle over the guest on its lowest site, eV": {"by Al vacancies": {"r²SCAN": 2.62, "PBEsol": 2.62, "RPBE": 2.31, "optB86b-vdW": 2.45}}}, "Sc-rich": {"lowest of these sites": {"r²SCAN": "Al site", "PBEsol": "Al site", "RPBE": "Al site", "optB86b-vdW": "Al site"}, "each route's highest saddle over the guest on its lowest site, eV": {"by Al vacancies": {"r²SCAN": 1.96, "PBEsol": 1.99, "RPBE": 1.73, "optB86b-vdW": 1.81}}}}, "run_times": ["r²SCAN relaxation of the perfect supercell, in our DFT code (108 atoms): 33 s on 16 vCPUs (AMD EPYC).", "r²SCAN single points at the full cutoff, on the fine mesh with a search for lower electronic states, and on the coarse mesh, in our DFT code, 3 runs (108 atoms): 331 to 453 s each on 16 vCPUs (AMD EPYC, Intel Xeon).", "single points in PBEsol, RPBE, optB86b-vdW, in our DFT code, 3 runs (108 atoms): 71 to 143 s each on 8 vCPUs (AMD EPYC, Intel Xeon).", "relaxations of a reference crystal or molecule in each functional, in our DFT code, 8 runs (1 to 4 atoms): 5 to 22 s each on 8 vCPUs (AMD EPYC, Intel Xeon).", "a search for single sites' forms with the learned potential PET-OMat-S 1.0, which only proposes structures, 2 runs (108 atoms): 25 to 28 s each on 4 vCPUs (AMD EPYC).", "r²SCAN relaxations of one site, in our DFT code, 2 runs (108 atoms): 36 to 40 s each on 8 vCPUs (AMD EPYC)."]}